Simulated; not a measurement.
{"formula": "CsSr2NpO5", "space_group": "Immm", "property": "band gap", "method": {"name": "HSE06, without phonons or spin–orbit coupling", "program": "dft", "known_error": "We have no test on such magnets, and in our tests on four magnetic dioxides of actinides HSE06 missed the measured gap by 0.3 eV on average."}, "notes": ["Whether the gap is direct is judged in the zone of the magnetic cell, which is twice as large as the crystal's primitive cell and folds its bands.", "Spin–orbit coupling, which is left out, splits a partly filled f shell, and may change this gap markedly.", "The remaining notes are on the crystal's structure and ground state.", "A partly filled 5f shell has several states in r²SCAN, and a calculation can end in one that is up to 0.1 eV per atom above the lowest, with another gap and another ranking of the magnetic orders.", "The ground state's moments on neptunium are the spins alone, without the orbital moments that spin–orbit coupling brings. The real moments on neptunium, and their order, may be quite different, or they may vanish.", "r²SCAN puts the filled 5f levels of neptunium too high and the empty ones too low, so the real gap may be much wider than r²SCAN's, as it was by 1.5 to 2 eV in our tests of three dioxides.", "r²SCAN can choose the wrong magnetic order, or give one to a crystal that really has none."], "structure": {"cell": {"a": 4.414, "b": 6.457, "c": 11.574}, "sites": [["Cs", "2a", 0, 0, 0], ["Sr", "4j", 0.5, 0, 0.2771], ["Np", "2c", 0.5, 0.5, 0], ["O", "2d", 0.5, 0, 0.5], ["O", "8l", 0, 0.2147, 0.3615]], "relaxed_in": "r²SCAN", "starting_structure": "a calculated one from the Alexandria database"}, "values": {"band_gap_eV": 3.29, "gap_type": "indirect, but nearly direct", "least_direct_gap_eV": 3.32, "band_gap_with_spin_orbit_eV": null}, "ground_state": {"method": "r²SCAN", "program": "dft", "energy_above_hull_meV_per_atom": 11, "band_gap_eV": 1.24, "band_gap_with_spin_orbit_eV": 1.02, "magnetic_order": "antiferromagnetic"}, "notes_on_the_results": {"notes": ["HSE06 with spin–orbit coupling isn't set up here for magnets. The change that the coupling makes in r²SCAN would leave a gap of 3.07 eV, but what it does to this partly filled shell there needn't hold in HSE06.", "The remaining notes are on the crystal's structure and ground state.", "A run with spin–orbit coupling can settle in several states, so it was started both afresh and from the saved density of a run without the coupling. The start from the density gives the values with the coupling, since it ended 37 meV per Np atom below the fresh start, which had a gap of 0.91 eV. These starts can't rule out a still lower state. Each run that read the density was on the DFT code, and its time includes a repeat of the run that saved it."]}, "run_times": {"this_property": ["HSE06 single point with band energies, 2 runs (18 atoms, 30 k-points, bands at 4 k-points, spin-polarised): 7.8 to 12 min each on 16 vCPUs (Intel Xeon).", "PBEsol+U single point, 2 runs (18 atoms, 12 k-points, spin-polarised): 20 to 23 s each on 4 vCPUs (Intel Xeon).", "PBEsol+U search for the lowest filling of the orbitals (18 atoms, 12 k-points, spin-polarised, light settings): 3.3 min on 4 vCPUs (Intel Xeon).", "Together these used 5.5 vCPU-hours."]}}